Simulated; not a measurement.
{"property": "adsorption energy", "adsorbate": "SiH3(NMe2)", "adsorbate_name": "(dimethylamino)silane", "adsorbate_formula": "C2H9NSi", "surface": "bare monoclinic HfO₂(001)", "series": ["Adsorption of the dimethylaminosilanes on bare monoclinic HfO₂(001), changing the number of amino groups", "Adsorption of the monoaminosilanes on bare monoclinic HfO₂(001), changing the amino group", "Adsorption of SiH3(NMe2) on bare HfO₂, changing its form and face", "Adsorption of SiH3(NMe2) on monoclinic HfO₂(001), changing how the surface is ended"], "definition": "The energy of the slab with one adsorbate, less those of the relaxed clean slab and the free adsorbate, so that a negative one means binding. It has no zero-point, thermal or spin–orbit term.", "method": "Plane-wave PAW DFT, with a dipole correction and Gaussian smearing of 0.01 eV, extrapolated to none. r²SCAN+rVV10 relaxed the slabs at a cutoff of 570 eV with the Γ point. rev-vdW-DF2, RPBE-D3, HSE06-D3 and ωB97M-V are self-consistent single points on those structures, at 510 eV (570 for ωB97M-V). D3 is the dftd3 library's, with zero damping for RPBE and Becke–Johnson damping for HSE06. The free adsorbate is in a box, at Γ, relaxed from a conformer that the learned potential OrbMol chose. The DFT code's cutoffs are the middle of a smooth edge, and its single points have its search for lower electronic states. The slab's runs have no spin, and that with the adsorbate was tested for a magnetic state.", "slab": "The slab was cut from the bulk crystal, with 4 trilayers, of which the lowest is held. Its back is bare and relaxed. Its cell has 64 O and 32 Hf, and one adsorbate on one side, which is 0.95 per nm².", "search": "The learned potential PET-MAD with D3 and another learned potential proposed poses from 240 starts and 48 further moves. DFT took a few steps in 13 trials, and went on to relax 6. The search was for the whole molecule, and didn't look for its reactions, whose products may lie much lower. Starts were put in contact, so a barrier may lie between the gas and a structure here.", "known_errors": "Against 25 measured energies of small molecules on bare MgO, TiO₂ and ZnO, r²SCAN+rVV10 passed our check. It missed them by 0.12 eV on average (20% of their mean), always binding too strongly, and changes between like cases by 0.08 eV (23%). The other methods' errors in the energies were 9% in rev-vdW-DF2, 17% in RPBE-D3, 24% in HSE06-D3 and 19% in ωB97M-V. None of those adsorbates had Si, so this case counts as unchecked. In 76 adsorptions of molecules on silicon and, less often, its oxide and nitride, mostly weak ones, the mean differences from our values corrected to CCSD(T) were 8% (0.05 eV) for r²SCAN+rVV10, 10% for rev-vdW-DF2, 12% for ωB97M-V, 15% for RPBE-D3 and 17% for HSE06-D3. In 70 random cases, two searches that were at least as thorough as this one differed by over 0.05 eV in five (by up to 1.2 eV, or about 50%), and in a sixth only one of them found a minimum with the molecule whole. So a lower structure is missed in a few per cent or more. In 25 cases, 1.3 to 2 times the area moved the energy by 0.02 eV on average (1%), and 0.19 at most. In 27 cases on nine crystalline faces, a slab half as thick again moved it by 0.01 eV on average (1%) and 0.08 at most, but on rutile TiO₂(110) the thickness moved it by up to 0.3 eV (12%).", "notes": ["The energies here count from a higher, metastable form."], "adsorption_energy_eV": {"r²SCAN+rVV10": -2.12, "rev-vdW-DF2": -1.67, "RPBE-D3": -1.48, "HSE06-D3": -2.31, "ωB97M-V": -2.04}, "agreement": "The 5 functionals agree on the sign. They span 0.83 eV, or 39% of r²SCAN+rVV10's value.", "lower_product_from_another_start": {"about": "So in r²SCAN+rVV10 the whole adsorbate is at best metastable. The barrier to this wasn't calculated and may be high, and other products may lie lower.", "binding": "It is split into C2H8NSi (bonded to the surface's Hf and O) and H (bonded to the surface's Hf). Within the adsorbate 1 Si–H bond opened. Within the slab 1 Hf–O bond opened and 1 Hf–O bond formed.", "energy_from_the_same_zero_eV": {"r²SCAN+rVV10": -3.0, "rev-vdW-DF2": -2.5, "RPBE-D3": -2.22, "HSE06-D3": -3.14, "ωB97M-V": -3.11}}, "in_r²SCAN+rVV10": {"geometry": {"about": "A bond here is a distance within 0.4 Å of the sum of two covalent radii, or 0.3 Å with H.", "binding": "Its Si is bonded to 1 Hf and 1 O of the surface; 3 of its H are each bonded to 1 Hf of the surface. Within the slab 1 Hf–O bond opened and 1 Hf–O bond formed.", "bonds_to_the_surface": {"adsorbate Si (which had bonds to 3 H and 1 N) to surface O (which had bonds to 2 Hf)": {"ang": [1.67], "bond_index_ICOBI": [0.66]}, "adsorbate H (which had bonds to 1 Si) to surface Hf (which had bonds to 5 O)": {"ang": [2.01, 2.08], "bond_index_ICOBI": [0.31, 0.28]}, "adsorbate Si (which had bonds to 3 H and 1 N) to surface Hf (which had bonds to 5 O)": {"ang": [2.94], "bond_index_ICOBI": [0.17]}, "adsorbate H (which had bonds to 1 Si) to surface Hf (which had bonds to 6 O)": {"ang": [2.26], "bond_index_ICOBI": [0.16]}}, "height_of_its_lowest_Si_over_the_outermost_O_ang": 0.96, "its_most_changed_bonds_free_and_adsorbed_ang": {"Si–H": [[1.483, 1.619], [1.496, 1.626], [1.483, 1.572]], "Si–N": [[1.717, 1.688]]}, "largest_move_in_the_slab_but_for_H_ang": {"O": 1.6}, "shortest_distance_to_its_periodic_images_ang": 6.31}, "parts_of_the_energy_eV": {"straining_the_slab": 1.3, "straining_the_adsorbate": 2.28, "between_its_periodic_images_without_the_slab": 0.0, "joining_the_two_in_those_shapes": -5.7}, "rVV10's_term_within_the_whole_eV": -0.39, "bader_charges_e": {"net_on_the_adsorbate's_atoms": 0.24, "at_its_closest_bonds_before_and_after": {"surface O (which had bonds to 2 Hf)": [-1.32, -1.53], "adsorbate Si (which had bonds to 3 H and 1 N)": [2.9, 3.06], "surface Hf (which had bonds to 5 O)": [2.65, 2.53], "adsorbate H (which had bonds to 1 Si)": [-0.71, -0.69]}}, "dipole_of_the_free_adsorbate_debye": 1.03, "shift_of_the_vacuum_level_on_adsorption_eV": -0.62, "other_relaxed_structures": [{"binding": "Its N is bonded to 1 Hf of the surface; its Si is bonded to 1 O of the surface; 1 of its H is bonded to 1 Hf of the surface. Within the slab 1 Hf–O bond opened.", "closest_bonds": ["adsorbate N (which had bonds to 2 C and 1 Si) to surface Hf (which had bonds to 5 O), 2.24 Å", "adsorbate Si (which had bonds to 3 H and 1 N) to surface O (which had bonds to 2 Hf), 1.69 Å"], "energy_from_the_same_zero_eV": -2.02}], "structure": {"about": "In Å, from the slab's nearest atom, with z along the outward normal.", "cell_ang": [[10.179, 0.0, 0.0], [0.0, 10.368, 0.0], [0.0, 0.0, 31.0]], "adsorbate": ["Si -1.36 -0.11 0.97", "H -1.29 -1.67 0.82", "H -1.79 1.43 0.72", "H -2.79 -0.37 0.23", "C -1.55 1.23 3.40", "N -1.35 0.00 2.65", "C -1.09 -1.14 3.52", "H -0.67 1.45 4.02", "H -2.42 1.15 4.06", "H -1.71 2.07 2.73", "H -0.21 -0.96 4.14", "H -1.95 -1.33 4.18", "H -0.91 -2.04 2.93"], "nearest_atoms_of_the_slab": ["O 0.00 0.00 0.00", "Hf -3.28 1.32 -0.73", "Hf -0.04 -1.82 -1.07", "O -3.98 -0.27 -1.88", "O -1.91 2.46 -1.54", "O -1.79 -2.74 -1.52", "O 0.97 -3.10 0.08", "O -4.38 -2.72 0.09", "O 0.75 2.65 0.10", "O -4.50 2.47 0.18", "Hf -0.48 3.78 -0.96", "Hf -5.53 -1.42 -1.02", "O -1.17 -0.64 -2.71", "Hf -3.15 -3.98 -0.80", "O -1.69 -5.27 -0.12", "Hf 1.76 1.10 -0.75", "Hf -2.68 -1.88 -3.34"]}}, "orbital_levels_from_the_vacuum_eV": {"about": "A thin slab's edges differ from a thick crystal's, and may be those of either face. An empty level within 1.2 eV of the vacuum is left out.", "r²SCAN+rVV10": {"clean_slab_over_the_whole_zone": {"highest_filled": -7.39, "lowest_empty": -3.16}, "free_adsorbate": {"highest_filled": -5.36}, "with_the_adsorbate_on_the_mesh": {"highest_filled": -5.89, "lowest_empty": -2.53, "shares_of_those_on_the_adsorbate": [0.96, 0.0]}}, "HSE06": {"clean_slab_over_the_whole_zone": {"highest_filled": -8.09, "lowest_empty": -2.76}, "free_adsorbate": {"highest_filled": -6.06}, "with_the_adsorbate_on_the_mesh": {"highest_filled": -6.57, "lowest_empty": -2.16, "shares_of_those_on_the_adsorbate": [0.96, 0.0]}}}, "runs_below": "They are those on the slab with its adsorbate, and any that ran out of memory. The references' had like inputs, and are left out with their warnings. The first steps were stopped after six on purpose, which the DFT code can call a failure.", "run_times": ["relaxations with a learned potential, and not DFT (109 atoms): 30 s on one shared H100.", "search for poses with the learned potential PET-MAD-S 1.6.0 and D3 (109 atoms): 895 s on 16 vCPUs (Intel Xeon).", "r²SCAN+rVV10 first steps from several poses in the DFT code, 4 runs (109 atoms): 173 to 359 s each on 8 vCPUs (AMD EPYC).", "r²SCAN+rVV10 relaxation, 4 runs (109 atoms): 140 to 255 s each on 8 vCPUs (AMD EPYC, Intel Xeon).", "r²SCAN+rVV10 single point, 3 runs (109 atoms): 193 to 295 s each on 8 vCPUs (AMD EPYC).", "rev-vdW-DF2 and RPBE single points, 2 runs (109 atoms): 50 s each on 8 vCPUs (AMD EPYC).", "HSE06 single point, 2 runs (109 atoms): 15 to 16 s each on one H200.", "ωB97M-V single point, 2 runs (109 atoms): 28 to 30 s each on one H200."]}